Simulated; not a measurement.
{"formula": "La6MgAg", "space_group": "I4/mmm", "property": "magnetic ground state among collinear orders", "method": {"name": "r²SCAN", "program": "dft", "known_error": "On metals with no moment on V to Ni or in an f shell in our tests, it told rightly whether a magnet has a net moment or is an antiferromagnet in 4 of 7, gave moments to 7 of 18 that have no magnetic order, and made weak magnets' moments several times too large. Its competing phases and elements may have used any of our builds. Put on one zero, their energies agreed within 0.13 meV per atom in nine of ten, but about one magnetic run in fifty ended in another state."}, "notes": ["The moments are spins alone, and a site's is that within a sphere whose radius is about 0.4 of its atom's shortest bond.", "A label such as La2 counts that element's sites, in the structure's order.", "r²SCAN can give a metal moments that are too large, or that the real one lacks, and can choose the wrong order."], "caution": "Some of these results are doubtful; see the notes after them.", "values": {"magnetic_order": "antiferromagnetic", "kind_of_order_is_decided_in_this_method": true, "net_moment_μB_per_formula_unit": 0.0, "site_moments_μB": {"La2": [0.3, -0.3], "Mg": [0.1, -0.1], "Ag": [0.04, -0.04]}, "list_of_orders": [{"order": "the ground state's order (spins opposed in none of the La2–La2 pairs at 3.94 Å and all at 4.97 Å)", "energy_meV_per_magnetic_atom": -55}, {"order": "spins opposed in all of the La2–La2 pairs at 3.94 Å and all at 4.97 Å", "energy_meV_per_magnetic_atom": -22}, {"order": "no moments", "energy_meV_per_magnetic_atom": 0}]}, "structure": {"cell": {"a": 5.465, "c": 18.31}, "sites": [["La", "4e", 0, 0, 0.2483], ["La", "8g", 0, 0.5, 0.1086], ["Mg", "2a", 0, 0, 0], ["Ag", "2b", 0, 0, 0.5]], "relaxed_in": "r²SCAN", "starting_structure": "a calculated one from the Alexandria database"}, "ground_state": {"method": "r²SCAN", "program": "dft", "energy_above_hull_meV_per_atom": 18}, "notes_on_the_results": {"notes": ["By their coarse meshes of k-points, the list's energies can be several meV off.", "Spins are parallel out to 3.98 Å, and opposed in all of the La2–La2 pairs at 5.18 Å and in none at 5.47 Å. The spins form (001) layers 4.0 to 5.2 Å apart, two up and two down.", "This is the lowest state found from nine collinear starts. The list's distances and energies, per magnetic atom, are from rougher runs with fewer k-points, on the structure relaxed from parallel spins. With the two compared states relaxed and with the full k-points, this state lies 58 meV per magnetic atom below the state without moments. The atoms that count as magnetic here are 2/3 of the La."]}}